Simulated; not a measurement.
{"formula": "SrPtNpO6", "space_group": "P-31c", "property": "refractive index and optical absorption", "method": {"name": "r²SCAN by independent particles, moved to HSE06's gap, without excitons, local fields, phonons or spin–orbit coupling", "program": "dft", "known_error": "We have no test on magnets, and in our tests on 54 other crystals with direct gaps over 1.2 eV, it missed the refractive index measured below the gap by 3% on average."}, "notes": ["Spin–orbit coupling, which is left out, splits a partly filled f shell, and may change the gap and this spectrum markedly.", "The onsets share the error of HSE06's gap. We have no test on such magnets, and in our tests on four magnetic dioxides of actinides HSE06 missed the measured gap by 0.3 eV on average.", "The remaining notes are on the crystal's structure and ground state.", "A partly filled 5f shell has several states in r²SCAN, and a calculation can end in one that is up to 0.1 eV per atom above the lowest, with another gap and another ranking of the magnetic orders.", "The ground state's moments on neptunium are the spins alone, without the orbital moments that spin–orbit coupling brings. The real moments on neptunium, and their order, may be quite different, or they may vanish.", "r²SCAN puts the filled 5f levels of neptunium too high and the empty ones too low, so the real gap may be much wider than r²SCAN's, as it was by 1.5 to 2 eV in our tests of three dioxides.", "With spin–orbit coupling a gap in r²SCAN is usually too narrow, so it needn't be nearer the real one than the gap without.", "r²SCAN can choose the wrong magnetic order, or give one to a crystal that really has none."], "caution": "The crystal's structure or ground state is in some doubt; see the notes after the results.", "structure": {"cell": {"a": 5.31, "c": 11.087}, "sites": [["Sr", "2b", 0, 0, 0], ["Pt", "2c", "1/3", "2/3", 0.25], ["Np", "2d", "2/3", "1/3", 0.25], ["O", "12i", 0.0086, 0.3626, 0.1478]], "relaxed_in": "r²SCAN", "starting_structure": "a calculated one from the Alexandria database"}, "values": {"refractive_index_at_long_wavelengths": 2.2, "electronic_permittivity": 4.86, "refractive_index_at_589_nm": 2.31, "refractive_index_at_589_nm_by_polarisation": {"across c": 2.41, "along c": 2.1}, "birefringence_at_long_wavelengths": 0.251, "birefringence_at_589_nm": 0.307, "abbe_number": 14, "onset_of_direct_absorption_at_1_per_μm_eV": 3.09, "onset_above_band_gap_eV": 0.17, "onset_of_direct_absorption_at_10_per_μm_eV": 3.51, "direct_absorption_at_589_nm_per_μm": 0, "efficiency_of_an_ideal_solar_cell_0.5_μm_thick_by_direct_absorption_percent": 3.6}, "ground_state": {"method": "r²SCAN", "program": "dft", "energy_above_hull_meV_per_atom": 53, "magnetic_order": "ferromagnetic", "kind_of_order_is_decided_in_this_method": false}, "notes_on_the_results": {"notes": ["Every transition is moved up by 1.18 eV, which makes the least direct gap 2.98 eV, as in HSE06. The band gap in HSE06 is 2.93 eV, and without phonons nothing is absorbed between the two.", "The transition across r²SCAN's least direct gap, at Γ, is weak: its Kane energy 2|p|²/m is 0.02 eV, as a mean over polarisations (0.00 across c and 0.06 along c). Several states lie at each end, and the Kane energy is summed over those at one end. The first transition at that point whose mean Kane energy is 1 eV or more lies 1.42 eV higher.", "The polarisations' onsets lie close together: their spread, from where one reaches 1 per μm to where all do, is 0.06 eV.", "Up to 10 eV, the mean ε₂, smoothed by 0.1 eV, has 5 peaks, of which the lowest in energy and the most prominent are 4.2 at 5.0 eV, 6.2 at 6.4 eV, 6.7 at 7.2 eV and 4.3 at 8.7 eV.", "Sunlight (AM1.5G) offers 2.3 mA/cm² above the band gap of 2.93 eV, of which a film 500 nm thick on a mirror, with no reflection at its front, absorbs 1.5 by direct transitions. With only the radiative loss of a perfect absorber with that gap, a film's efficiency would be 3.6%.", "In a magnet one shift for all transitions is crude, and those within an ion's own shell, which colour many such crystals, are missing. With Np, spin–orbit coupling could lower the edge by anything from almost nothing to about 1.2 eV, and no value from this spectrum is corrected for that. If p, d or f levels of Pt and Np form a band edge, spin–orbit coupling mixes them, which can brighten a weak or forbidden transition, though not one that parity forbids. r²SCAN misplaces the f levels of Np, so the transitions from or to them are unreliable.", "The remaining notes are on the crystal's structure and ground state.", "The magnetic order is undecided, since the lowest states are too close to rank with confidence."]}, "run_times": {"this_property": ["HSE06 single point, 2 runs (18 atoms, 32 k-points, spin-polarised): 53 to 78 s each on 16 vCPUs.", "PBEsol+U single point, 2 runs (18 atoms, 12 k-points, spin-polarised): 12 s each on 4 vCPUs (Intel Xeon).", "PBEsol+U search for the lowest filling of the orbitals (18 atoms, 12 k-points, spin-polarised, light settings): 2.7 min on 4 vCPUs (Intel Xeon).", "r²SCAN single point with independent-particle optics, 2 runs (18 atoms, 196 k-points, spin-polarised): 46 s (1 k-point for the optics, 71 empty bands) and 5.8 min (101 empty bands, k·p interpolation between the k-points) on 16 vCPUs (Intel Xeon).", "Together these used 2.6 vCPU-hours."]}}